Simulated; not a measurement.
{"formula": "KNaTaCl6", "space_group": "P-31c", "property": "magnetic ground state among collinear orders", "method": {"name": "r²SCAN+rVV10", "program": "dft", "known_error": "On insulators without a U in our tests, it told rightly whether a magnet has a net moment or is an antiferromagnet in 124 of 135, missed measured ordered moments by 0.4 μB on average, and gave an order to 9 of 22 that really have none. Its competing phases and elements may have used any of our builds. Put on one zero, their energies agreed within 0.13 meV per atom in nine of ten, but about one magnetic run in fifty ended in another state."}, "notes": ["The moments are spins alone, and a site's is that within a sphere whose radius is about 0.4 of its atom's shortest bond. That holds only a third to three quarters of a 4d or 5d ion's spin.", "The values with spin–orbit coupling rest on a further run, with no atom moved and the spins started along c. All the others leave it out.", "Without a U, the gap in r²SCAN+rVV10 of a compound with moments on an open d shell can be several times too narrow.", "The magnetic orders were compared without spin–orbit coupling, which is strong on Ta, and can change which is lowest."], "caution": "Some of these results are doubtful; see the notes after them.", "values": {"magnetic_order": "ferromagnetic", "kind_of_order_is_decided_in_this_method": false, "net_moment_μB_per_formula_unit": 1.0, "magnetisation_T": 0.046, "site_moments_μB": {"Ta": 0.56}, "with_spin_orbit": {"sizes_of_spin_moments_μB": {"Ta": 0.54}, "net_spin_moment_μB_per_formula_unit": 0.98}, "without_it_on_the_same_k_points": {"sizes_of_spin_moments_μB": {"Ta": 0.56}, "net_spin_moment_μB_per_formula_unit": 1.0}, "list_of_orders_from_another_structure_or_filling": [{"order": "spins opposed in half of the Ta–Ta pairs at 6.81 Å, 3/4 at 7.46 Å and none at 7.48 Å", "energy_meV_per_magnetic_atom": -0.1}, {"order": "parallel spins", "energy_meV_per_magnetic_atom": 0}, {"order": "spins opposed in half of the Ta–Ta pairs at 6.81 Å, 1/4 at 7.46 Å and all at 7.48 Å", "energy_meV_per_magnetic_atom": 0.1}, {"order": "spins opposed in none of the Ta–Ta pairs at 6.81 Å, all at 7.46 Å and all at 7.48 Å", "energy_meV_per_magnetic_atom": 0.5}, {"order": "spins opposed in all of the Ta–Ta pairs at 6.81 Å, half at 7.46 Å and none at 7.48 Å", "energy_meV_per_magnetic_atom": 1.3}]}, "structure": {"cell": {"a": 6.822, "c": 12.682}, "sites": [["K", "2b", 0, 0, 0], ["Na", "2c", "1/3", "2/3", 0.25], ["Ta", "2d", "2/3", "1/3", 0.25], ["Cl", "12i", 0.0383, 0.3869, 0.6388]], "relaxed_in": "r²SCAN+rVV10", "starting_structure": "a calculated one from the Alexandria database"}, "ground_state": {"method": "r²SCAN+rVV10", "program": "dft", "energy_above_hull_meV_per_atom": 68}, "notes_on_the_results": {"notes": ["By their coarse meshes of k-points, the list's energies can be several meV off.", "The runs in the list of orders had another structure, spin state or filling of the orbitals than the ground state, so their energies don't measure the coupling of its spins.", "The magnetic order is undecided, since the lowest states are too close to rank with confidence. One of them has opposed spins and no net moment, and the values are for another.", "No state is clearly lower than this one, of those found from 15 collinear starts. The list's distances and energies, per Ta, are from rougher runs with fewer k-points, on one structure close to the final one. With the two compared states relaxed and with the full k-points, the best other state lies 0.1 meV per Ta lower. That is so slight that parallel spins are shown by convention. In the rougher runs, an opposed order at −0.1 meV per Ta has a gap in r²SCAN+rVV10 that is 0.18 eV wider than parallel spins'. The list leaves out further states, from +1.6 up.", "Parallel spins gain 114 meV per Ta on leaving the crystal's symmetry, under which the electrons share a degenerate level's orbitals equally. That comes from filling some of those orbitals rather than others, together with the distortion, and mostly from the filling if the atoms hardly move.", "A distortion to a lower symmetry strains the crystal by up to 0.5% and shifts atoms by up to 0.03 Å, which is averaged out in the structure that is given."]}}